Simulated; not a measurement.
{"formula": "K2Te", "space_group": "Fm-3m", "property": "point defect", "of": {"defect": "Ba on K's site"}, "method": {"name": "r²SCAN+rVV10 supercell at one k-point, searched from several starting structures in PBEsol, corrected for its size, and set against HSE06's band edges", "program": "VASP 6.6.1, with our DFT code for the band edges and the permittivity, and pydefect 0.10.1 for the correction"}, "notes": ["Charges from +1 to −1 were calculated, in a supercell of 48 atoms whose images lie 14.1 Å apart. There, at one mean-value k-point, away from Γ, VASP relaxed ten defect structures with PBEsol, and then, with r²SCAN+rVV10, the best at each charge that the defect held. A relaxation stops, often at its first step in the second functional, once it is predicted to gain under 4 meV more in the first or 8 meV in the second, and that gain is counted. One that runs out of steps may have up to 50 meV left. The size correction (after Kumagai and Oba) uses a static permittivity of 5.4.", "The remaining notes are on the crystal's structure and ground state.", "The gap in r²SCAN+rVV10 is typically 20 to 30% too narrow, by our tests.", "With spin–orbit coupling a gap in r²SCAN+rVV10 is usually too narrow, so it needn't be nearer the real one than the gap without."], "caution": "Some of these results are doubtful; see the notes after them.", "values": {"host_band_gap_eV": 2.99, "stable_charges": [1, 0], "transition_levels": [{"charges": "+1/0", "above_valence_band_eV": 2.85, "below_conduction_band_eV": 0.14, "kind": "shallow donor"}], "formation_energy_with_fermi_level_at_valence_band_top_eV": {"+1": -1.98, "0": 0.88}, "formation_energy_with_fermi_level_in_mid_gap_eV": -0.48, "growth_for_these_energies": {"favours_the_defect": "most", "chemical_potentials_from_elements_at_0_K_eV": {"Ba": -0.61, "K": 0.0}, "in_equilibrium_with": ["elemental K", "solid BaTe from the Materials Project"]}}, "structure": {"cell": {"a": 8.12}, "sites": [["K", "8c", 0.25, 0.25, 0.25], ["Te", "4a", 0, 0, 0]], "relaxed_in": "r²SCAN+rVV10", "starting_structure": "a measured one from the Crystallography Open Database"}, "ground_state": {"method": "r²SCAN+rVV10", "program": "our DFT code", "energy_above_hull_meV_per_atom": 0, "magnetic_order": "none"}, "notes_on_the_results": {"notes": ["Aligned by the mean electrostatic potential, HSE06's valence-band top lies 0.28 eV below r²SCAN+rVV10's, and its conduction-band bottom 0.20 eV above r²SCAN+rVV10's, whose gap is 2.52 eV with the supercell's settings. These values leave out spin–orbit coupling, which narrows the ground state's gap by 0.21 eV. Unless it is said below, a deep level stays put while those edges move, so its depth changes by that edge's shift.", "The level (+1/0) is shallow: no deeper state of its electron was found by a search that began in PBEsol, and a hydrogen-like model with a calculated band mass of 0.31 free-electron masses binds it by roughly 0.14 eV.", "At a charge of +1, it has 4 Te at 3.43 Å and 6 K at 4.19 Å, where K had 4 Te at 3.52 Å and 6 K at 4.06 Å.", "At a charge of −1 the extra electrons spread widely from each of the search's usual starting structures that settled in PBEsol, whose conduction band lies too low. So four distorted starting structures were relaxed again at a k-point where that band lies 0.80 eV higher. None gave a settled structure with those electrons localised in the gap. A DX centre isn't ruled out.", "With the Fermi level less than 1.98 eV above the valence-band top its energy is below zero, so it would form until it had pushed the Fermi level back.", "Only the nearest neighbours are listed, so longer bonds may be left out. HSE06 often makes so wide a gap too narrow, by a few tenths of an eV or, in the widest, by over 2 eV, so levels may lie further from one edge or both than is given, and one just inside the true gap may be missed. The edges' error also passes into the formation energies of charged states, and of those with a shallow or localised carrier.", "Another form of this crystal is 1 meV per atom lower, so this one may be unstable to a distortion that this supercell can't hold."], "on_the_method": {"known_error": "Twenty donors' levels were 0.15 eV from measured ones on average, but the seven deeper than 0.1 eV were 0.4 off and the worst 1.4; formation energies were 0.5 eV off for Schottky and Frenkel pairs, nearly all in halides, and a like calculation of neutral oxygen vacancies was 0.8 eV off."}}, "run_times": {"this_property": ["Our DFT code, r²SCAN single point, 2 runs (3 atoms): 4 s (4×4×4 k-mesh) and 4 s (7×7×7 k-mesh) on 4 vCPUs (AMD EPYC).", "Our DFT code, r²SCAN single point with band energies, 2 runs (3 atoms, 4×4×4 k-mesh): 3 s (bands at 12 k-points) and 4 s (bands at 33 k-points) on 4 vCPUs (AMD EPYC).", "Our DFT code, HSE06 single point with band energies (3 atoms, 4×4×4 k-mesh, bands at 1 k-point): 10 s on 16 vCPUs (AMD EPYC).", "Our DFT code, r²SCAN single point with band energies (3 atoms, 5×5×5 k-mesh, bands at 4 k-points): 5 s on 4 vCPUs (AMD EPYC).", "Our DFT code, r²SCAN DFPT Γ-point phonons, permittivity and Born charges with their ground state (3 atoms, 5×5×5 k-mesh, further k-points of its own for the field's response): 17 s on 4 vCPUs (AMD EPYC).", "pydefect, finite-size charge corrections, 9 runs: 2 s each on 4 vCPUs, summing to 18 s.", "Its runs, timed or not, include those on the perfect crystal, and any on an element, but not those behind its hull of competing phases."]}}